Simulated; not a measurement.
{"formula": "Zn3Al5", "space_group": "P4/mmm", "property": "orbital make-up of the electronic states", "method": {"name": "r²SCAN, with Löwdin's projections of the states", "program": "our DFT code", "known_error": "In our tests on 61 crystals, our DFT code and VASP agreed within 0.05 eV on a centre and 1 point on a share nine times in ten, but another choice of orbitals often changes a share by 10 to 60% of itself, and typically moves a centre by 0.1 eV, or by 0.3 for an early metal's d and 0.7 for a metal's p."}, "notes": ["Our DFT code projects the states on free atoms' orbitals, made orthogonal by Löwdin's method, and our own script averages over energy, so counts and shares are approximate.", "A shell's centre is the mean energy of the middle 80% of its filled states, over all its element's atoms, and its marks are the means around their 10% and 90% points. Its count includes its share of the bonds, so a formally empty shell has one too.", "In our tests against measurement (in arXiv:1505.05245 and arXiv:2007.11150), r²SCAN put the d states of Zn and Cd 1.6 to 3.2 eV too high.", "Energies are from the Fermi level, and states are counted down to −17 eV. A shell may have gaps between its marks, so its centre is a mean and needn't be a level. Weight in a distant band can pull a mark far out, and the centre too.", "Densities of states are of both spins, and are converged to about 5%, except beside narrow peaks and in dips. Those at the Fermi level are averaged over about 0.1 eV, so beside a steep edge they take in its tail."], "caution": "Some of these results are doubtful; see the notes after them.", "values": {"filled_shells": {"Zn 3d": {"electrons_per_atom": 10.0, "centre_eV": -7.98, "lower_mark_eV": -8.6, "upper_mark_eV": -7.4}, "Al 3p": {"electrons_per_atom": 2.2, "centre_eV": -4.57, "lower_mark_eV": -9.1, "upper_mark_eV": -0.9}}, "states_at_the_fermi_level_per_eV_per_atom": 0.33, "mean_states_per_eV_per_atom_in_ranges_from_the_fermi_level": {"−1.5 to 0 eV": 0.31, "−0.3 to 0 eV": 0.32, "0 to 0.3 eV": 0.33, "0 to 1.5 eV": 0.34}, "shares_at_the_fermi_level_percent": {"Al 3p": 48, "Zn 3d": 1, "the rest": 51}, "states_at_the_fermi_level_per_eV_per_atom_of_its_element": {"Zn 3d": 0.01, "Al 3p": 0.26}}, "structure": {"cell": {"a": 2.812, "c": 15.545}, "sites": [["Zn", "1a", 0, 0, 0], ["Zn", "2h", 0.5, 0.5, 0.1183], ["Al", "1b", 0, 0, 0.5], ["Al", "2g", 0, 0, 0.242], ["Al", "2h", 0.5, 0.5, 0.3721]], "relaxed_in": "r²SCAN", "starting_structure": "a calculated one from the Alexandria database"}, "ground_state": {"method": "r²SCAN", "program": "our DFT code", "energy_above_hull_meV_per_atom": 17, "magnetic_order": "none"}, "notes_on_the_results": {"notes": ["Within 1.5 eV of the Fermi level the density of states, per eV and atom and averaged over about 0.1 eV, is highest (0.38) at +1.00 eV. Within 1.5 eV of the Fermi level it is lowest (0.28) at −0.60 eV.", "The rest of the states lies in shells that aren't named, such as most elements' outer s, or in no orbital, as between the atoms. At the Fermi level it is so large that the named shells are a poor description. Most metals' empty p shells aren't projected on, so their neighbours' counts and shares take in part of that weight."]}, "run_times": {"this_property": ["Our DFT code, r²SCAN single point with density of states (8 atoms, 507 k-points, 2,645-point k-mesh for the density of states): 7 s on 16 vCPUs (AMD EPYC)."]}}